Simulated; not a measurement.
{"formula": "ZnWO4", "space_group": "P2/c", "property": "pair of antisites", "of": {"defect": "W and Zn on each other's sites", "charge": 0}, "method": {"name": "r²SCAN supercell, relaxed in a fixed cell", "program": "dft", "known_error": "It wasn't checked against measurement; in seven tests a larger cell changed it by up to 0.34 eV, and may change it by more where the two atoms aren't neighbours or leave their sites."}, "notes": ["Two nearby atoms of unlike elements, from among W and Zn, were exchanged in a supercell of 96 atoms that repeats every 11.0 Å, and all atoms were relaxed in the fixed cell.", "Only the neutral defect was calculated, though in a crystal with a gap a charged one may cost less.", "The values leave out spin–orbit coupling.", "The remaining notes are on the crystal's structure and ground state.", "In a wide-gap oxide of Ti, V, Nb, Ta, Mo or W, the gap in r²SCAN is typically 0 to 15% below the measured edge of absorption, by our tests."], "caution": "The crystal's structure or ground state is in some doubt; see the notes after the results.", "structure": {"cell": {"a": 4.675, "b": 5.725, "c": 4.912, "beta": 90.57}, "sites": [["Zn", "2e", 0, 0.1797, 0.25], ["W", "2f", 0.5, 0.683, 0.25], ["O", "4g", 0.2438, 0.124, 0.5969], ["O", "4g", 0.2832, 0.394, 0.0635]], "relaxed_in": "r²SCAN", "starting_structure": "a measured one from the Crystallography Open Database"}, "values": {"energy_to_exchange_two_nearby_atoms_eV": 3.69}, "ground_state": {"method": "r²SCAN", "program": "dft", "energy_above_hull_meV_per_atom": 0, "magnetic_order": "none"}, "notes_on_the_results": {"notes": ["The cheapest pair is W–Zn (3.46 Å), whose exchange takes 3.69 eV.", "The mean distance to the atoms that were nearest to each site goes from 1.85 to 2.02 Å with Zn on W's site and from 2.10 to 1.94 Å with W on Zn's site.", "The crystal's gap in r²SCAN is 3.29 eV, and the swap leaves 2.0 electrons in it, about 0.4 eV above the valence band, and 6.0 electrons in it, about 1.0 eV above the valence band. Its empty levels lie down to about 0.2 eV under the conduction band, and further filled levels lie up to about 0.3 eV above the valence band.", "A learned potential (PET-OMat) gave DFT its first guesses, and found no other low minimum by pushing the atoms around this pair, leaving aside any in which it goes back. Also relaxed: W–Zn (3.68 Å), 0.47 eV higher; W–Zn (3.50 Å), 0.98 eV higher. A further pair was relaxed only with that potential, which puts W–Zn (3.71 Å) higher, though it can misrank them.", "The remaining notes are on the crystal's structure and ground state.", "Learned potentials relaxed some other structures of this formula and put them higher, and DFT didn't calculate them, so one may still be lower."]}, "run_times": {"this_property": ["The learned potential PET-OMat, relaxations of a supercell with an antisite pair (96 atoms, 4 defect positions): 1.9 min on 16 vCPUs (Intel Xeon).", "r²SCAN relaxation in a fixed cell, 4 runs (96 atoms, 9 k-points): from 3.0 min (4 steps) to 7.0 min (15 steps) on 16 vCPUs (AMD EPYC), summing to 24 min.", "r²SCAN single point, 7 runs (96 atoms): from 62 s (16 k-points) to 5.7 min (9 k-points, spin-polarised) on 16 vCPUs, summing to 20 min.", "r²SCAN single point, 2 runs (12 atoms): 4 s (72 k-points) and 10 s (128 k-points) on 4 vCPUs (Intel Xeon 6975P-C).", "Together these used 12 vCPU-hours.", "Its runs, timed or not, include those on the perfect crystal."]}}